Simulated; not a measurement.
{"formula": "Rb2SrI2Cl2", "space_group": "I4/mmm", "property": "spin–orbit splittings at the band edges", "method": {"name": "r²SCAN with spin–orbit coupling", "program": "dft", "known_error": "In our tests on 11 semiconductors with no atom heavier than tellurium, r²SCAN's split-off energies were typically 5% under the measured ones (in Carrier and Wei, arXiv:cond-mat/0403409), while its gaps are usually too narrow, and its spin splittings have had only one test against measurement (Sakano et al., arXiv:1205.3005)."}, "notes": ["The bands, and so the gap, were made self-consistent with spin–orbit coupling, with no atom moved.", "The crystal has an inversion, which with time reversal keeps every level twofold, so no band's spins are split.", "The remaining notes are on the crystal's structure and ground state.", "The gap of a halide in r²SCAN+rVV10 is typically 25 to 35% too narrow, by our tests.", "With spin–orbit coupling a gap in r²SCAN+rVV10 is usually too narrow, so it needn't be nearer the real one than the gap without."], "caution": "Some of these results are doubtful; see the notes after them.", "structure": {"cell": {"a": 5.556, "c": 18.566}, "sites": [["Rb", "4e", 0, 0, 0.3681], ["Sr", "2a", 0, 0, 0], ["I", "4e", 0, 0, 0.1735], ["Cl", "4c", 0, 0.5, 0]], "relaxed_in": "r²SCAN+rVV10", "starting_structure": "a calculated one from the Alexandria database"}, "values": {"r²SCAN_gap_without_the_coupling_eV": 4.58, "r²SCAN_gap_with_the_coupling_eV": 4.28, "valence_top_at": "Γ", "conduction_bottom_at": "Γ", "valence_spin_splitting_meV": 0, "valence_spin_splitting_coefficient_α_eV_Å": 0, "conduction_spin_splitting_meV": 0, "conduction_spin_splitting_coefficient_α_eV_Å": 0}, "ground_state": {"method": "r²SCAN+rVV10", "program": "dft", "energy_above_hull_meV_per_atom": 45, "magnetic_order": "none"}, "notes_on_the_results": {"notes": ["Without the coupling, the valence edge at Γ has three levels within 173 meV. With it, the second pair of levels there lies 119 meV lower than the first, and the third 447 meV lower. The closest fit to one threefold level has a split-off energy of 358 meV. That doesn't count as a value, since without the coupling another level lies only 249 meV beyond them, and may be among those pairs.", "Without the coupling, the conduction edge isn't a threefold level that lies clear of the other bands, so it gets no split-off energy."]}, "run_times": {"this_property": ["r²SCAN single point, 2 runs (7 atoms): 6 s (32 k-points) and 9 s (147 k-points) on 4 vCPUs (Intel Xeon).", "r²SCAN single point with band energies, 2 runs (7 atoms, 32 k-points): 5 s (bands at 3 k-points) and 15 s (bands at 49 k-points) on 4 vCPUs (Intel Xeon).", "r²SCAN+SOC single point with band energies (7 atoms, 32 k-points, with a search for the band edges over many further k-points): 12 s on 16 vCPUs (Intel Xeon).", "Together these used 5.5 vCPU-minutes."]}}